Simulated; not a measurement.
{"formula": "LiSrAlF6", "space_group": "P-31c", "property": "relaxed structure and ground state", "method": {"name": "r²SCAN+D3", "program": "dft", "in_general": "The crystal is relaxed with density functional theory in a plane-wave PAW code, using r²SCAN+D3, with spin. That is r²SCAN, a meta-GGA functional, with the D3(BJ) correction for dispersion forces. DFT starts from a learned potential's guess (PET-MAD or PET-OMat) where that lies near the starting structure, and from the starting structure too where the guess goes far. A few collinear magnetic orders are tried wherever a moment survives, and the relaxation keeps the starting symmetry unless such an order lowers it. All this is at 0 K, for perfectly ordered crystals, without zero-point energy, spin–orbit coupling or a Hubbard U. D3 adds an attraction between pairs of atoms, whose strength goes by their elements and their numbers of neighbours. It is used with Becke–Johnson damping and without its three-body term. D4 has one, but its pair terms differ too, since they depend on charges and have other fitted numbers. In the binding between layers, chains or molecules, that difference outweighed the triples in about half of 38 crystals that we compared. For some elements the pairs' strength can change abruptly with the number of neighbours, which put steps of up to 75 meV per atom in the energies of their measured crystals as we scaled the cells. Such steps turned up with Cr, Mn, Fe, Co, Ni, Ge, Mo, Tc, Ru, Pd, In, Sn, W, Re, Tl and Pb, though seldom with some of them."}, "structure": {"cell": {"a": 5.041, "c": 10.253}, "sites": [["Li", "2c", "1/3", "2/3", 0.25], ["Sr", "2b", 0, 0, 0], ["Al", "2d", "2/3", "1/3", 0.25], ["F", "12i", 0.0279, 0.3862, 0.6488]], "relaxed_in": "r²SCAN+D3", "starting_structure": "a calculated one from the Materials Project", "before_relaxation": {"space_group": "P-31c", "cell": {"a": 5.04, "c": 10.247}, "sites": [["Li", "2c", "1/3", "2/3", 0.25], ["Sr", "2b", 0, 0, 0], ["Al", "2d", "2/3", "1/3", 0.25], ["F", "12i", 0.0279, 0.3861, 0.649]]}}, "values": {"volume_Å3_per_atom": 12.54, "density_g_per_cm3": 3.47, "formation_energy_eV_per_atom": -3.888, "band_gap_eV": 8.42, "least_direct_gap_eV": 8.45, "magnetic_order": "none"}, "notes_on_the_results": {"notes": ["Relaxed LiSrAlF₆: space group P-31c, 18 atoms in the primitive cell, 12.54 Å³ per atom, 3.47 g/cm³", "Neighbours: Li has 6 F at 1.99 Å [LiF₆ octahedron, angles 76 to 95°]. Sr has 6 F at 2.42 Å [SrF₆ octahedron, angles 85 to 95°]. Al has 6 F at 1.81 Å [AlF₆ octahedron, angles 85 to 95°]. F has 1 Al at 1.81 Å, 1 Li at 1.99 Å and 1 Sr at 2.42 Å. The shortest Li–Al distance is 2.91 Å, Li–Sr 3.88 Å and Sr–Al 3.88 Å.", "Formation energy: −3.888 eV per atom, from bcc Li (space group Im-3m), fcc Sr (space group Fm-3m, ferromagnetic in r²SCAN+D3, unlike the real metal; the moments lower it by about 8 meV per atom), fcc Al (space group Fm-3m) and F₂ molecules.", "Magnetism: no moments survive from a start with parallel spins.", "Band gap (r²SCAN+D3): 8.42 eV, indirect, from a point near k = (0.21, 0.21, 0.42) to Γ. The least direct gap is 8.45 eV, at Γ. Here k is in the reciprocal axes of the conventional cell."]}, "run_times": {"this_calculation": ["r²SCAN+D3 single point, 2 runs (18 atoms): 24 s (256 k-points) and 26 s (48 k-points, spin-polarised) on 4 vCPUs (Intel Xeon).", "r²SCAN+D3 relaxation (18 atoms, 48 k-points, 6 steps): 27 s on 4 vCPUs (Intel Xeon).", "r²SCAN+D3 single point with band energies, 3 runs (18 atoms, 48 k-points): from 19 s (bands at 35 k-points) to 26 s (bands at 24 k-points) on 4 vCPUs (Intel Xeon), summing to 68 s.", "s-dftd3, D3 dispersion energies at several volumes (18 atoms): 1 s on 4 vCPUs (AMD EPYC).", "Together these used 9.7 vCPU-minutes."]}}